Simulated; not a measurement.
{"formula": "CoRhGe", "space_group": "P4/nmm", "property": "relaxed structure and formation energy", "method": {"name": "r²SCAN", "program": "dft", "known_error": "On magnetic metals in our tests, it missed measured formation enthalpies by 0.08 eV per atom and volumes by 2% on average. Its competing phases and elements may have used any of our builds. Put on one zero, their energies agreed within 0.13 meV per atom in nine of ten, but about one magnetic run in fifty ended in another state."}, "notes": ["A learned potential took the relaxation's first steps, and DFT finished it. No distortion of lower symmetry was looked for, except any that an order of spins or orbitals brings, so the crystal may be unstable against one.", "The hull is built from a list of measured and predicted phases of these elements, in the same method. Most of those were relaxed by a learned potential and then loosely by DFT, which in a few left the potential's cell as it was.", "In our tests the cohesive energies of 22 transition metals missed by 0.4 eV per atom on average, and a compound carries its elements' errors in proportion.", "The states at the Fermi level are averaged over about 0.1 eV.", "The formation energy is relative to ferromagnetic fcc Co (lower in r²SCAN than its usual form), fcc Rh and diamond Ge.", "Our list of phases has no other structure of this formula, so none was compared.", "r²SCAN puts the magnetic metals Cr, Fe and Co too low in energy beside many of their compounds, so one that has been made can seem unstable, most of all where that element is among its competing phases. In our tests, the formation energies of CoSb, Co₂P, Zr₂Co, HfCo₂, FeGe, FeSi and Cr₃Si lay about 0.1 to 0.2 eV per atom above measured ones, but those of Pt's alloys with Cr or Fe (CrPt₃, FePt, FePt₃ and Fe₃Pt) lay about as far below.", "r²SCAN can give a metal moments that are too large, or that the real one lacks, and can choose the wrong order."], "caution": "Some of these results are doubtful; see the notes after them.", "values": {"formation_energy_eV_per_atom": -0.268, "energy_above_hull_meV_per_atom": 104, "cohesive_energy_eV_per_atom": 4.95, "band_gap_eV": 0.0, "states_at_fermi_level_per_eV_per_atom": 0.34, "unenhanced_sommerfeld_coefficient_mJ_per_K2_per_mol_of_atoms": 0.81, "density_g_per_cm3": 9.77, "volume_Å3_per_atom": 13.29, "magnetic_order": "ferromagnetic", "kind_of_order_is_decided_in_this_method": false, "net_moment_μB_per_formula_unit": 1.72, "dimensions_of_bonding": 3, "is_polar": false, "nearest_neighbours_Å": {"Rh–Ge": 2.43, "Co–Ge": 2.47}, "neighbours": {"Co": "4 Ge at 2.47 Å, 4 Co at 2.50 Å and 4 Rh at 2.84 Å [cuboctahedron]", "Rh": "5 Ge (1 at 2.43 and 4 at 2.55 Å) and 4 Co at 2.84 Å", "Ge": "5 Rh (1 at 2.43 and 4 at 2.55 Å) and 4 Co at 2.47 Å"}, "shortest_distances_of_other_pairs_Å": {"Rh–Rh": 3.15, "Ge–Ge": 3.54}, "lowest_mixture_of_other_formulas": [{"formula": "RhGe", "space_group": "Pnma", "share_of_atoms": 0.667, "formation_energy_eV_per_atom": -0.558, "structure_is_from": "the Materials Project"}, {"formula": "Co", "share_of_atoms": 0.333}], "energy_above_that_mixture_meV_per_atom": 104}, "structure": {"origin_choice": 2, "cell": {"a": 3.537, "c": 6.373}, "sites": [["Co", "2a", 0.75, 0.25, 0], ["Rh", "2c", 0.25, 0.25, 0.3493], ["Ge", "2c", 0.25, 0.25, 0.73]], "relaxed_in": "r²SCAN", "before_relaxation": {"source": "a calculated one from the Alexandria database", "space_group": "P4/nmm", "origin_choice": 2, "cell": {"a": 3.601, "c": 6.212}, "sites": [["Co", "2a", 0.75, 0.25, 0], ["Rh", "2c", 0.25, 0.25, 0.3455], ["Ge", "2c", 0.25, 0.25, 0.7397]]}}, "notes_on_the_results": {"notes": ["The magnetic order is undecided, since an order that lay near or below parallel spins in rougher runs has no final run on this structure.", "A distortion to a lower symmetry strains the crystal by up to 0.5% and shifts atoms by up to 0.06 Å, which is averaged out in the structure that is given."]}, "run_times": {"relaxation_and_ground_state": ["The learned potential PET-OMat, first guess at the structure, which DFT may not use (6 atoms): 9 s on 4 vCPUs (AMD EPYC).", "r²SCAN single point, 7 runs: from 6 s (6 atoms, 576 k-points, light settings) to 29 s (12 atoms, 288 k-points, spin-polarised, light settings) on 4 vCPUs (AMD EPYC), summing to 1.9 min.", "r²SCAN single point, 15 runs (spin-polarised): from 11 s (12 atoms, 288 k-points, light settings) to 61 s (24 atoms, 144 k-points, light settings) on 16 vCPUs (AMD EPYC), summing to 6.5 min.", "r²SCAN relaxation, 8 runs (spin-polarised): from 10 s (6 atoms, 486 k-points, 6 steps) to 2.1 min (24 atoms, 288 k-points, 6 steps) on 16 vCPUs (AMD EPYC), summing to 7.1 min.", "r²SCAN single point with band energies (12 atoms, 576 k-points, bands at 258 k-points, spin-polarised): 37 s on 16 vCPUs (AMD EPYC).", "Together these used 3.9 vCPU-hours."]}}